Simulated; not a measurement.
{"formula": "GdSiO", "space_group": "R-3m", "property": "refractive index and optical absorption", "method": {"name": "r²SCAN by independent particles, moved to HSE06's gap, without excitons, local fields, phonons or spin–orbit coupling", "program": "dft", "known_error": "We have no test on magnets, and in our tests on 54 other crystals with direct gaps over 1.2 eV, it missed the refractive index measured below the gap by 3% on average."}, "notes": ["In a magnet one shift for all transitions is crude, and those within an ion's own shell, which colour many such crystals, are missing. r²SCAN misplaces the f levels of Gd, so the transitions from or to them are unreliable.", "The onsets share the error of HSE06's gap. In our tests on 150 semiconductors to which it gave 1 to 4 eV, HSE06 missed the measured gap by 0.3 eV on average, and was up to about 1 eV too narrow in ionic ones.", "The remaining notes are on the crystal's structure and ground state.", "r²SCAN can choose the wrong magnetic order, or give one to a crystal that really has none."], "caution": "Some of these results are doubtful; see the notes after them.", "values": {"refractive_index_at_long_wavelengths": 3.09, "electronic_permittivity": 9.52, "refractive_index_at_589_nm": 3.55, "refractive_index_at_589_nm_by_polarisation": {"across c": 3.8, "along c": 3.02}, "birefringence_at_long_wavelengths": 0.197, "birefringence_at_589_nm": 0.797, "abbe_number": null, "onset_of_direct_absorption_at_1_per_μm_eV": 1.41, "onset_above_band_gap_eV": 0.32, "onset_of_direct_absorption_at_10_per_μm_eV": 1.96, "direct_absorption_at_589_nm_per_μm": 13, "efficiency_of_an_ideal_solar_cell_0.5_μm_thick_by_direct_absorption_percent": 23.2}, "structure": {"cell": {"a": 3.823, "c": 25.344}, "sites": [["Gd", "6c", 0, 0, 0.2244], ["Si", "6c", 0, 0, 0.3523], ["O", "6c", 0, 0, 0.1316]], "relaxed_in": "r²SCAN", "starting_structure": "a guess, made by putting other elements into another crystal's structure, and relaxing or resizing it with learned potentials"}, "ground_state": {"method": "r²SCAN", "program": "dft", "energy_above_hull_meV_per_atom": 0, "magnetic_order": "antiferromagnetic"}, "notes_on_the_results": {"notes": ["Every transition is moved up by 0.44 eV, which makes the least direct gap 1.36 eV, as in HSE06. The band gap in HSE06 is 1.09 eV, and without phonons nothing is absorbed between the two.", "The transition across r²SCAN's least direct gap is weak: its Kane energy 2|p|²/m is 0.53 eV, as a mean over polarisations (0.01 across c and 1.5 along c). The first transition at that point whose mean Kane energy is 1 eV or more lies 0.85 eV higher.", "Some polarisation reaches 1 per μm at 1.37 eV, and at 1.56 eV all of them do, a spread of 0.19 eV. By axis, it is first reached at 1.52 eV across c and 1.37 eV along c.", "Up to 8 eV, the mean ε₂, smoothed, has a peak of 14 at 3.8 eV.", "Light of 589 nm lies above the direct gap, so the index there is the real part of a complex one, which we haven't tested and which can change fast with the wavelength. The mean index doesn't rise from 656 nm to 486, where it is 3.73 and 3.35, so it has no Abbe number.", "Sunlight (AM1.5G) offers 44.5 mA/cm² above the band gap of 1.09 eV, of which a film 500 nm thick on a mirror, with no reflection at its front, absorbs 32.1 by direct transitions. With only the radiative loss of a perfect absorber with that gap, a film's efficiency would be 23.2%.", "The order of its spins splits polarisations that the given structure makes alike, so the spread of the onsets is unsure, and the birefringence may owe something to that order.", "The remaining notes are on the crystal's structure and ground state.", "At its size, the gap in r²SCAN is typically 20 to 40% too narrow, by our tests, and can be under half the real one."]}, "run_times": {"this_property": ["HSE06 single point with band energies (12 atoms, 36 k-points, bands at 3 k-points, spin-polarised): 32 s on 16 vCPUs (AMD EPYC).", "PBEsol+U single point (12 atoms, 12 k-points, spin-polarised): 6 s on 4 vCPUs (AMD EPYC).", "HSE06 single point (12 atoms, 36 k-points, spin-polarised): 72 s on 16 vCPUs (AMD EPYC).", "r²SCAN single point with independent-particle optics, 2 runs (12 atoms, 216 k-points, spin-polarised): 25 s (1 k-point for the optics, 65 empty bands) and 8.9 min (91 empty bands) on 16 vCPUs (AMD EPYC).", "Together these used 3.0 vCPU-hours."]}}